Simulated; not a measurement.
{"formula": "Rh7Te", "space_group": "Fm-3m", "property": "Bader charges", "method": {"name": "r²SCAN, with Bader's analysis of the density", "program": "our DFT code", "known_error": "In our tests on over 100 crystals, our DFT code's and VASP's mean charges of an element differed by 0.01 e in the median, and by about 0.3 e at most, in perchlorates, where our DFT code's match a calculation with all the electrons."}, "notes": ["Sites are numbered by element in the order of the structure's list, and are given only where an element's atoms differ by 0.05 e or more.", "A Bader charge is not an oxidation state: in a salt it's usually smaller, and in an alloy it also counts how the atoms share the space.", "Our own script averages the atoms' charges, and gives any maximum of the density on a bond between two like atoms of a non-metal or metalloid to those atoms.", "Electrons between the atoms, as in an electride, count as an atom's unless the density has a maximum there.", "The values leave out spin–orbit coupling."], "structure": {"cell": {"a": 7.734}, "sites": [["Rh", "4a", 0, 0, 0], ["Rh", "24d", 0, 0.25, 0.25], ["Te", "4b", 0.5, 0.5, 0.5]], "relaxed_in": "r²SCAN", "starting_structure": "a calculated one from the Alexandria database"}, "values": {"mean_charges_e": {"Rh": -0.08, "Te": 0.57}, "charges_of_unlike_sites_e": {"Rh1": -0.03, "Rh2": -0.09}, "mean_basin_volumes_Å3": {"Rh": 14.3, "Te": 15.7}}, "ground_state": {"method": "r²SCAN", "program": "our DFT code", "energy_above_hull_meV_per_atom": 87, "magnetic_order": "none"}, "run_times": {"this_property": ["Our DFT code, r²SCAN single point with Bader charges (8 atoms, 9×9×9 k-mesh): 10 s on 4 vCPUs (AMD EPYC)."]}}